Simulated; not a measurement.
{"formula": "TbBi2O4Br", "space_group": "P4/mmm", "property": "point defect", "of": {"defect": "Br vacancy"}, "method": {"name": "HSE06 supercell at one k-point, with the atoms held where r²SCAN left them after a search in PBEsol, and corrected for its size", "program": "VASP 6.6.1, with our DFT code for the band gap and the permittivities, and pydefect 0.10.1 for the correction", "known_error": "Seven anion vacancies' levels were 0.5 eV from measured ones on average."}, "notes": ["Charges from +1 to −1 were calculated, in a supercell of 64 atoms whose images lie 11.0 Å apart. There, at one mean-value k-point, away from Γ, VASP relaxed five defect structures with PBEsol, and then, with r²SCAN, the best at each charge that the defect held. A relaxation stops, often at its first step in the second functional, once it is predicted to gain under 4 meV more in the first or 8 meV in the second, and that gain is counted. One that runs out of steps may have up to 50 meV left. The size correction (after Kumagai and Oba) uses a static permittivity of 16 to 28 by axis.", "A shallow level's depth isn't the hybrid's own, since the model takes its mass and permittivity from the study in r²SCAN.", "The remaining notes are on the crystal's structure and ground state.", "Tb is calculated as trivalent, with its 4f electrons held in the core, so their moment and levels are left out. Its PAW file is pslibrary's, regenerated with an added f projector that was set by agreement with VASP.", "Tb's filled 4f level can really lie above the anions' bands, and narrow the gap greatly.", "The gap in r²SCAN is typically 20 to 30% too narrow, by our tests.", "With spin–orbit coupling a gap in r²SCAN is usually too narrow, so it needn't be nearer the real one than the gap without.", "The ground state's values with spin–orbit coupling are our DFT code's without it, plus the changes that VASP finds in r²SCAN, since our DFT code can't add it with our PAW files that hold 4f electrons in the core."], "caution": "Some of these results are doubtful; see the notes after them.", "structure": {"cell": {"a": 3.886, "c": 9.265}, "sites": [["Tb", "1a", 0, 0, 0], ["Bi", "2h", 0.5, 0.5, 0.2683], ["O", "4i", 0, 0.5, 0.1497], ["Br", "1b", 0, 0, 0.5]], "relaxed_in": "r²SCAN", "starting_structure": "a measured one from the Crystallography Open Database"}, "values": {"host_band_gap_eV": 2.27, "stable_charges": [1, 0], "transition_levels": [{"charges": "+1/0", "above_valence_band_eV": 2.27, "below_conduction_band_eV": 0.0, "kind": "shallow donor"}]}, "ground_state": {"method": "r²SCAN", "program": "our DFT code", "energy_above_hull_meV_per_atom": 0, "magnetic_order_without_4f_moments": "none"}, "notes_on_the_results": {"notes": ["VASP then ran HSE06 on two of the defect's structures and on the perfect cell, with the atoms held. Those are the states that were stable in r²SCAN or might become so, and the hybrid hasn't tested any other charge. The valence-band top is the perfect cell's highest level, moved by r²SCAN's step from its k-point to the true top, and the gap of 2.3 eV is HSE06's by our DFT code. These values leave out spin–orbit coupling, which narrows the ground state's gap by 0.18 eV. The 4f electrons of Tb are held in the core, so any band edge, level or trapping that they would bring is left out.", "As the Fermi level rises through the gap, the defect's charge goes from +1 to 0. (+1/0) is shallow: no deeper state of its electron was found, and a hydrogen-like model with a calculated band mass of 0.27 free-electron masses binds it by under 0.01 eV. No negative state was found to be stable in the gap.", "Counting from the valence-band top, the study from r²SCAN's energies, in the same gap, has (+1/0) shallow, under 0.01 eV from the conduction-band bottom by a hydrogen-like model.", "At a charge of +1, its 8 nearest Bi (at first 3.49 Å away) move about 0.05 Å outwards, its 8 nearest O (at first 3.78 Å away) move by under 0.05 Å on average, and its 4 nearest Br (at first 3.89 Å away) move about 0.1 Å inwards.", "In HSE06 some of the charge is in a band at a charge of 0, so that state is left out.", "These further numbers aren't settled. A state at a charge of 0 isn't counted, since some of the charge is in a band. If it is counted, then by HSE06's own states, at +1 and 0, (+1/0) lies 0.35 eV inside the conduction band. The energy of so spread an electron depends on the cell. At its one k-point, the perfect crystal's lowest empty level lies 0.74 eV above the conduction-band bottom, and the electron gains up to 0.12 eV by exchange with itself.", "The remaining notes are on the crystal's structure and ground state.", "The ground state's band edges weren't searched for again with spin–orbit coupling, so its gap with that may be too wide."]}, "run_times": {"this_property": ["Our DFT code, r²SCAN single point, 2 runs (8 atoms): 11 s (72 k-points) and 13 s (256 k-points) on 4 vCPUs (Intel Xeon).", "Our DFT code, HSE06 single point with band energies (8 atoms, 72 k-points, bands at 2 k-points): 33 s on 16 vCPUs (Intel Xeon).", "Our DFT code, r²SCAN single point with band energies (8 atoms, 128 k-points, bands at 4 k-points): 14 s on 4 vCPUs (Intel Xeon).", "Our DFT code, r²SCAN DFPT Γ-point phonons, permittivity and Born charges with their ground state (8 atoms, 100 k-points, 400-point k-mesh for the field's response in a reduced basis, 1,176-point k-mesh for the sum of the electric susceptibility): 80 s on 16 vCPUs (AMD EPYC).", "pydefect, finite-size charge corrections, 5 runs: 2 s each on 4 vCPUs (AMD EPYC), summing to 10 s.", "Its runs, timed or not, include those on the perfect crystal, and the semilocal search for the defect's structures."]}}